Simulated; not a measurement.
{"formula": "C13H8Cl4N2", "space_group": "P-1", "property": "spin–orbit splittings at the band edges", "method": {"name": "r²SCAN with spin–orbit coupling", "program": "dft", "known_error": "In our tests on 11 semiconductors with no atom heavier than tellurium, r²SCAN's split-off energies were typically 5% under the measured ones (in Carrier and Wei, arXiv:cond-mat/0403409), while its gaps are usually too narrow, and its spin splittings have had only one test against measurement (Sakano et al., arXiv:1205.3005)."}, "notes": ["The bands, and so the gap, were made self-consistent with spin–orbit coupling, with no atom moved.", "The crystal has an inversion, which with time reversal keeps every level twofold, so no band's spins are split.", "Coordinates of k are in the reciprocal axes of the conventional cell.", "The remaining notes are on the crystal's structure and ground state.", "In a crystal of molecules, the gap in r²SCAN+rVV10 was typically 35 to 45% narrower than by G₀W₀ in our tests."], "values": {"r²SCAN_gap_without_the_coupling_eV": 3.12, "r²SCAN_gap_with_the_coupling_eV": 3.12, "valence_top_at": "zone-boundary point k = (0, 0.5, 0.5)", "conduction_bottom_at": "zone-boundary point k = (0.5, 0.5, 0.5)", "valence_spin_splitting_meV": 0, "valence_spin_splitting_coefficient_α_eV_Å": 0, "conduction_spin_splitting_meV": 0, "conduction_spin_splitting_coefficient_α_eV_Å": 0}, "structure": {"cell": {"a": 7.87, "b": 9.132, "c": 10.421, "alpha": 77.06, "beta": 72.23, "gamma": 74.44}, "sites": [["C", "2i", 0.0309, 0.19, 0.1138], ["C", "2i", 0.0416, 0.2226, 0.9756], ["C", "2i", 0.1415, 0.0558, 0.1639], ["C", "2i", 0.1604, 0.1278, 0.8838], ["C", "2i", 0.2491, 0.9149, 0.3593], ["C", "2i", 0.2626, 0.9579, 0.0743], ["C", "2i", 0.2701, -0.0033, 0.9367], ["C", "2i", 0.3256, 0.6314, 0.6299], ["C", "2i", 0.3252, 0.3144, 0.4543], ["C", "2i", 0.3592, 0.4412, 0.3561], ["C", "2i", 0.3623, 0.7607, 0.5339], ["C", "2i", 0.4606, 0.2119, 0.5084], ["C", "2i", 0.4634, 0.5357, 0.6847], ["H", "2i", 0.0054, 0.0682, 0.3705], ["H", "2i", 0.0648, 0.7339, 0.8182], ["H", "2i", 0.1648, 0.155, 0.7766], ["H", "2i", 0.191, 0.606, 0.6593], ["H", "2i", 0.2528, 0.5175, 0.3128], ["H", "2i", 0.3435, 0.8494, 0.1099], ["H", "2i", 0.3797, 0.8764, 0.2882], ["H", "2i", 0.4311, 0.1096, 0.5793], ["N", "2i", 0.1238, 0.0194, 0.3042], ["N", "2i", 0.2171, 0.8608, 0.4879], ["Cl", "2i", 0.0993, 0.6128, 0.0853], ["Cl", "2i", 0.1059, 0.2799, 0.5065], ["Cl", "2i", 0.4095, 0.384, 0.8117], ["Cl", "2i", 0.4174, 0.8715, 0.8274]], "relaxed_in": "r²SCAN+rVV10", "starting_structure": "a measured one from the Crystallography Open Database"}, "ground_state": {"method": "r²SCAN+rVV10", "program": "dft", "energy_above_hull_meV_per_atom": 287, "magnetic_order": "none"}, "notes_on_the_results": {"notes": ["Without the coupling, neither edge is a threefold level that lies clear of the other bands, so no split-off energy is given."]}, "run_times": {"this_property": ["r²SCAN single point, 2 runs (54 atoms): 10 s (18 k-points) and 23 s (60 k-points) on 16 vCPUs (Intel Xeon).", "r²SCAN single point with band energies, 3 runs (54 atoms, 18 k-points): from 23 s (bands at 30 k-points) to 34 s (bands at 78 k-points) on 16 vCPUs (Intel Xeon), summing to 90 s.", "r²SCAN+SOC single point with band energies (54 atoms, 18 k-points, with a search for the band edges over many further k-points): 62 s on 16 vCPUs (Intel Xeon).", "Together these used 49 vCPU-minutes."]}}